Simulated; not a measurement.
{"formula": "Sm2Ru2O7", "space_group": "Fd-3m", "property": "orbital make-up of the electronic states", "method": {"name": "r²SCAN, with Löwdin's projections of the states", "program": "our DFT code", "known_error": "In our tests on 61 crystals, our DFT code and VASP agreed within 0.05 eV on a centre and 1 point on a share nine times in ten, but another choice of orbitals often changes a share by 10 to 60% of itself, and typically moves a centre by 0.1 eV, or by 0.3 for an early metal's d and 0.7 for a metal's p."}, "notes": ["Our DFT code projects the states on free atoms' orbitals, made orthogonal by Löwdin's method, and our own script averages over energy, so counts and shares are approximate.", "A shell's centre is the mean energy of the middle 80% of its filled states, over all its element's atoms, and its marks are the means around their 10% and 90% points. Its count includes its share of the bonds, so a formally empty shell has one too.", "What a shell has below the lowest energy that is counted, as in the 2s bands of N, O and F, is left out, so its count can be short.", "Energies are from the valence-band top, and states are counted down to −12 eV. A shell may have gaps between its marks, so its centre is a mean and needn't be a level. Weight in a distant band can pull a mark far out, and the centre too.", "The shares of the highest filled and the lowest empty state are means over any states that are degenerate with them. Those within 0.3 eV can differ, since a flatter band nearby can outweigh that state.", "The rest of the states lies in shells that aren't named, such as most elements' outer s, or in no orbital, as between the atoms. Most metals' empty p shells aren't projected on, so their neighbours' counts and shares take in part of that weight.", "The d shell of Sm is wide enough to take in part of the neighbours' states, so its weight in the filled states can be too high.", "The remaining notes are on the crystal's structure and ground state.", "Sm is calculated as trivalent, with its 4f electrons held in the core, so their moment and levels are left out. Its PAW file is pslibrary's, regenerated with an added f projector that was set by agreement with VASP.", "Sm's empty 4f level may really lie below the conduction band, and narrow the gap.", "r²SCAN can choose the wrong magnetic order, or give one to a crystal that really has none."], "caution": "The crystal's structure or ground state is in some doubt; see the notes after the results.", "values": {"filled_shells": {"Sm 5d": {"electrons_per_atom": 1.2, "centre_eV": -4.63, "lower_mark_eV": -6.4, "upper_mark_eV": -2.5}, "Ru 4d": {"electrons_per_atom": 5.9, "centre_eV": -3.54, "lower_mark_eV": -6.9, "upper_mark_eV": -0.4}, "O 2p": {"electrons_per_atom": 4.9, "centre_eV": -4.2, "lower_mark_eV": -6.6, "upper_mark_eV": -2.2}}, "shares_within_0.3_eV_of_the_valence_band_top_percent": {"Ru 4d": 73, "O 2p": 22, "Sm 5d": 1, "the rest": 3}, "shares_within_0.3_eV_of_the_conduction_band_bottom_percent": {"Ru 4d": 77, "O 2p": 18, "Sm 5d": 2, "the rest": 3}, "shares_of_the_highest_filled_state_percent": {"Ru 4d": 75, "O 2p": 22, "Sm 5d": 1, "the rest": 2}, "shares_of_the_lowest_empty_state_percent": {"Ru 4d": 80, "O 2p": 15, "Sm 5d": 2, "the rest": 3}}, "structure": {"origin_choice": 2, "cell": {"a": 10.288}, "sites": [["Sm", "16c", 0, 0, 0], ["Ru", "16d", 0.5, 0.5, 0.5], ["O", "8a", 0.125, 0.125, 0.125], ["O", "48f", 0.4171, 0.125, 0.125]], "relaxed_in": "r²SCAN", "starting_structure": "a calculated one from the Materials Project"}, "ground_state": {"method": "r²SCAN", "program": "our DFT code", "energy_above_hull_meV_per_atom": 0, "magnetic_order_without_4f_moments": "antiferromagnetic", "kind_of_order_is_decided_in_this_method": false}, "notes_on_the_results": {"notes": ["The remaining notes are on the crystal's structure and ground state.", "The magnetic order is undecided, since the states that were compared may fill their orbitals differently.", "In its magnetic order, a distortion shifts atoms by up to 0.02 Å, which is averaged out in the structure that is given.", "Without a U, the gap in r²SCAN of a compound with moments on an open d shell can be several times too narrow.", "The ground state leaves out spin–orbit coupling, which is strong on Ru, and can change or remove the moments, and with them the order and any gap."]}, "run_times": {"this_property": ["Our DFT code, r²SCAN single point with density of states (44 atoms, 48 k-points, 384-point k-mesh for the density of states, spin-polarised): 3.9 min on 16 vCPUs (AMD EPYC)."]}}